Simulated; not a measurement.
{"material": "bilayer HfFeCl₆", "family": "bilayers of layered halides, oxides and other crystals", "design": {"layer": "HfFeCl6"}, "method": "The DFT code. r²SCAN+rVV10 with PAW at 500 eV (700 eV for the lattice) and 0.1 eV of Gaussian smearing, on two layers in about 14 Å or more of vacuum. The lattice and atoms are relaxed, and again with the layers pressed up to 1.2 Å closer, and the lower minimum is kept. Then one layer is moved in steps of 0.1 to 0.25 Å, and the planes of atoms are nudged. Band gaps are found on a k-mesh, where any spin–orbit shift is r²SCAN's, and any shift to HSE06 is interpolated from a mesh that may be coarser.", "check_against_measurements": {"summary": "The gap was compared with those of 43 bulk crystals (Crystallography Open Database), 36 of them with halogens outermost. On the 40 that gave a value it was 0.02 Å too wide on average, and 0.11 Å off in a change between two of them, against 1.0 Å for predicting none. Only three had gaps under 2 Å, which came out about 0.16 Å too narrow, and without them the error is 0.09 Å against 0.46. All but one had at most 8 atoms in a layer's cell, as only half of the list does. The comparison leaves out hydroxides, which are unchecked, and five layers with pnictogens outermost that had been compared earlier, one of which was 1.1 Å wider than its bulk crystal. The stiffnesses were compared with 13 crystals' each, nearly all from a bulk crystal's elastic constants or vibrations, which needn't be a bilayer's. A change in the shear stiffness was off by a factor of 2.3, against 2.7 for predicting none, and one in the normal stiffness by a factor of 2.6, which is no better than predicting none. Without that same pnictogen the factors are 1.5 and 1.9. The work of separation is unchecked.", "properties": {"gap between the layers": {"bar": "met", "least_change_taken_as_resolved": "0.35 Å"}}, "failed": {"normal stiffness": "an error in a change of 0.96 in the logarithm, against a bar of 0.25 and 0.88 for predicting no change"}}, "no_result": "The stack is not at a minimum: its energy falls as some of its planes move.", "run_times": ["r²SCAN+rVV10 single points, 56 runs (8 to 16 atoms): 7 to 6,247 s each on 16 vCPUs (AMD EPYC, Intel Xeon).", "a step, with no result: 198 s on 16 vCPUs (AMD EPYC).", "r²SCAN+rVV10 relaxation of the lattice in the DFT code, 2 runs (16 atoms): 283 to 686 s each on 16 vCPUs (AMD EPYC).", "r²SCAN+rVV10 relaxation, 3 runs (8 to 16 atoms): 34 to 150 s each on 16 vCPUs (AMD EPYC, Intel Xeon)."]}